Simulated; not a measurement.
{"formula": "Ti5VGa3", "space_group": "P6_3/mcm", "property": "orbital make-up of the electronic states", "method": {"name": "r²SCAN, with Löwdin's projections of the states", "program": "our DFT code", "known_error": "In our tests on 61 crystals, our DFT code and VASP agreed within 0.05 eV on a centre and 1 point on a share nine times in ten, but another choice of orbitals often changes a share by 10 to 60% of itself, and typically moves a centre by 0.1 eV, or by 0.3 for an early metal's d and 0.7 for a metal's p."}, "notes": ["Our DFT code projects the states on free atoms' orbitals, made orthogonal by Löwdin's method, and our own script averages over energy, so counts and shares are approximate.", "A shell's centre is the mean energy of the middle 80% of its filled states, over all its element's atoms, and its marks are the means around their 10% and 90% points. Its count includes its share of the bonds, so a formally empty shell has one too.", "Energies are from the Fermi level, and states are counted down to −17 eV. A shell may have gaps between its marks, so its centre is a mean and needn't be a level. Weight in a distant band can pull a mark far out, and the centre too.", "Densities of states are of both spins, and are converged to about 5%, except beside narrow peaks and in dips. Those at the Fermi level are averaged over about 0.1 eV, so beside a steep edge they take in its tail.", "The rest of the states lies in shells that aren't named, such as most elements' outer s, or in no orbital, as between the atoms. Most metals' empty p shells aren't projected on, so their neighbours' counts and shares take in part of that weight.", "The remaining notes are on the crystal's structure and ground state.", "r²SCAN can give a metal moments that are too large, or that the real one lacks, and can choose the wrong order."], "caution": "The crystal's structure or ground state is in some doubt; see the notes after the results.", "structure": {"cell": {"a": 7.797, "c": 5.404}, "sites": [["Ti", "4d", "1/3", "2/3", 0], ["Ti", "6g", 0.3296, 0, 0.25], ["V", "2b", 0, 0, 0], ["Ga", "6g", 0.6647, 0, 0.25]], "relaxed_in": "r²SCAN", "starting_structure": "a calculated one from the Alexandria database"}, "values": {"filled_shells": {"Ti 3d": {"electrons_per_atom": 2.9, "centre_eV": -1.45, "lower_mark_eV": -4.1, "upper_mark_eV": -0.3}, "V 3d": {"electrons_per_atom": 3.8, "centre_eV": -1.66, "lower_mark_eV": -3.2, "upper_mark_eV": -0.5}, "Ga 4s": {"electrons_per_atom": 1.2, "centre_eV": -6.91, "lower_mark_eV": -8.2, "upper_mark_eV": -4.4}, "Ga 4p": {"electrons_per_atom": 2.7, "centre_eV": -2.52, "lower_mark_eV": -4.8, "upper_mark_eV": -1.1}}, "states_at_the_fermi_level_per_eV_per_atom": 0.66, "mean_states_per_eV_per_atom_in_ranges_from_the_fermi_level": {"−1.5 to 0 eV": 0.86, "−0.3 to 0 eV": 0.73, "0 to 0.3 eV": 0.72, "0 to 1.5 eV": 0.95}, "shares_at_the_fermi_level_percent": {"Ti 3d": 75, "V 3d": 13, "Ga 4p": 5, "Ga 4s": 1, "the rest": 6}, "states_at_the_fermi_level_per_eV_per_atom_of_its_element": {"Ti 3d": 0.89, "V 3d": 0.78, "Ga 4s": 0.012, "Ga 4p": 0.1}}, "ground_state": {"method": "r²SCAN", "program": "our DFT code", "energy_above_hull_meV_per_atom": 20, "magnetic_order": "ferrimagnetic"}, "notes_on_the_results": {"notes": ["Within 1.5 eV of the Fermi level the density of states, per eV and atom and averaged over about 0.1 eV, is highest (1.43) at +1.30 eV. Within 1.5 eV of the Fermi level it is lowest (0.54) at +0.50 eV.", "The remaining notes are on the crystal's structure and ground state.", "In its magnetic order, a distortion shifts atoms by up to 0.03 Å, which is averaged out in the structure that is given."]}, "run_times": {"this_property": ["Our DFT code, r²SCAN single point with density of states (18 atoms, 252 k-points, 1,200-point k-mesh for the density of states, spin-polarised): 1.8 min on 16 vCPUs (AMD EPYC)."]}}